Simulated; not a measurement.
{"material": "CuSe₂ on Ge(110)", "family": "metallic compounds on silicon and germanium", "design": {"semiconductor": "Ge", "face": "(110)", "contact": "CuSe2"}, "name": "CuSe₂ on Ge(110)", "semiconductor": "Ge", "semiconductor_face": "(110)", "contact": "CuSe2", "contact_structure": "relaxed from COD 4105298", "contact_space_group": "Pnnm", "spin": "none, so any magnetic order is left out", "terminating_element": null, "segregated_element": null, "method": "Periodic cells of alternating semiconductor and contact, each with two interfaces and its own orientation of the contact, which takes the strain. The learned potential PET-MAD chose each cell's endings and arrangement. Our DFT code then relaxed all but the semiconductor's middle in r²SCAN (PAW, 480 eV). A barrier joins r²SCAN's Fermi level to the bulk's HSE06 band edges through the electrostatic potential in that middle, with spin–orbit coupling in the valence edge. It and the interface energy are means of the cell's two interfaces. The interface energy is against the bulk semiconductor and the strained contact, whose strain energy is the learned potential's, at the chemical potentials given, which are in the middle of any range that is left free, and against the pure element for any added atoms. That with no reservoir has each cell at the potentials that favour it least, of those that the two crystals allow. A relaxation has settled once its forces are under 0.12 eV/Å and the next step promises under 0.03 eV, or once they are under 0.35 eV/Å and two steps have gained under 0.03 eV.", "check_against_measurements": {"summary": "This method failed its comparison with measurements on such contacts. Against published barriers of 12 compound contacts on Si and Ge, half of them sputtered nitrides and most with one reading, it was 0.30 eV off (root mean square). The difference between two contacts was 0.36 eV off, which is worse than the 0.26 eV of predicting none, and had the right sign in only 7 of 18 pairs that differ by 0.2 eV or more. Three of the nitrides, including the worst miss, had an amorphous layer at the interface, which the calculation lacks, but it fails without them too. SiGe and interface energies are unchecked. So these values are this method's, and aren't known to be a real contact's.", "properties": {}}, "known_limit": "In the comparison with measurements, six of the seven contacts on Ge whose electron barriers were calculated under 0.35 eV measure 0.49 to 0.60 eV. So a low calculated electron barrier on Ge, or a high one for holes, is probably not a real contact's.", "notes": ["every interface is clean and at 0 K; the search lets the outer 3 to 4 Å of each crystal mix, which for a reactive metal can take up most or all of the contact, as that may be only 11 Å thick", "the search is short and can miss the lowest arrangement, and the barriers have no image lowering or band bending", "the k-mesh is shifted to leave out the zone's centre, so states at a band's very edge aren't sampled; a negative barrier means that the Fermi level lies in the band, and its size is rough", "VASP supplied the band edges' small steps from the k-mesh to the true extrema, and the spin–orbit shift"], "caution": "Some of these results are doubtful; see the notes after them.", "electron_barrier_eV": 0.51, "hole_barrier_eV": 0.14, "hse06_band_gap_eV": 0.65, "interface_energy_J_per_m2": 0.28, "interface_energy_with_no_reservoir_J_per_m2": 0.3, "values_are": "means over the cells", "cells_without_a_result": 0, "barrier_standard_error_eV": 0.14, "barrier_standard_error_is": "from the difference between a cell's two interfaces", "chemical_potentials_against_the_elements_eV": {"Ge": 0.0, "Cu": -0.2, "Se": -0.1}, "cells": [{"contact_face": "(110)", "contact_strains_percent": [0.6, 0.3], "area_angstrom2": 91.1, "formula": "Cu19Ge101Se39", "electron_barrier_eV": 0.53, "hole_barrier_eV": 0.12, "interface_energy_J_per_m2": 0.23, "k_mesh": [4, 2, 1], "largest_force_eV_per_angstrom": 0.048, "relaxation_settled": true, "thickest_mixed_layer_angstrom": 0.5, "contact_atoms": 58, "contact_atoms_over_3.6_angstrom_from_the_semiconductors": 41, "structure_from_the_learned_potential": {"lattice_angstrom": [[8.027, 0.0, 0.0], [0.0, 11.351, 0.0], [-1.91, -5.721, 39.0]], "species": ["Se", "Se", "Se", "Cu", "Cu", "Cu", "Cu", "Cu", "Cu", "Se", "Se", "Se", "Se", "Se", "Se", "Ge", "Ge", "Ge", "Ge", "Ge", "Se", "Ge", "Ge", "Ge", "Ge", "Ge", "Ge", "Ge", "Ge", "Ge", "Ge", "Ge", "Ge", "Ge", "Ge", "Ge", "Ge", "Ge", "Ge", "Ge", "Ge", "Ge", "Ge", "Ge", "Ge", "Ge", "Ge", "Ge", "Ge", "Ge", "Ge", "Ge", "Ge", "Ge", "Ge", "Ge", "Ge", "Ge", "Ge", "Ge", "Ge", "Ge", "Ge", "Ge", "Ge", "Ge", "Ge", "Ge", "Ge", "Ge", "Ge", "Ge", "Ge", "Ge", "Ge", "Ge", "Ge", "Ge", "Ge", "Ge", "Ge", "Ge", "Ge", "Ge", "Ge", "Ge", "Ge", "Ge", "Ge", "Ge", "Ge", "Ge", "Ge", "Ge", "Ge", "Ge", "Ge", "Ge", "Ge", "Ge", "Ge", "Ge", "Ge", "Ge", "Ge", "Ge", "Ge", "Ge", "Ge", "Ge", "Ge", "Ge", "Ge", "Ge", "Ge", "Ge", "Se", "Ge", "Se", "Se", "Se", "Se", "Se", "Cu", "Se", "Se", "Cu", "Cu", "Cu", "Cu", "Cu", "Cu", "Se", "Se", "Se", "Se", "Se", "Se", "Se", "Se", "Se", "Se", "Se", "Se", "Cu", "Cu", "Cu", "Cu", "Cu", "Cu", "Se", "Se", "Se", "Se", "Se", "Se", "Se", "Se", "Se"], "cartesian_positions_angstrom": [[2.502, 10.828, -16.384], [2.35, 7.347, -16.098], [2.401, 3.083, -16.233], [0.175, 10.888, -15.822], [8.024, 3.395, -15.635], [4.032, 1.348, -15.686], [7.918, 7.126, -15.513], [4.366, 4.278, -15.493], [4.132, 8.978, -15.515], [5.927, 2.69, -14.594], [5.819, 7.447, -14.262], [4.599, 10.89, -14.09], [0.713, 5.128, -14.006], [3.613, 5.646, -13.729], [0.154, 0.278, -13.611], [1.944, 8.234, -12.451], [6.022, 2.862, -12.195], [5.997, 8.594, -12.116], [3.836, 9.814, -12.11], [0.109, 9.868, -12.101], [2.078, 2.72, -11.954], [0.043, 4.245, -11.913], [4.042, 4.299, -11.811], [6.023, 1.363, -10.182], [2.01, 7.235, -10.142], [4.018, 11.283, -10.121], [6.042, 7.089, -10.123], [8.017, 11.273, -10.074], [0.068, 5.739, -9.969], [2.011, 1.333, -9.934], [3.975, 5.775, -9.898], [6.018, 2.79, -8.106], [6.031, 8.488, -8.067], [2.004, 8.532, -8.041], [4.029, 9.937, -8.048], [2.008, 2.849, -8.004], [8.019, 4.251, -8.027], [8.017, 9.94, -8.019], [4.025, 4.251, -8.001], [6.02, 7.095, -6.02], [6.02, 1.419, -6.02], [2.007, 7.095, -6.02], [2.007, 1.419, -6.02], [0.0, 0.0, -6.02], [0.0, 5.676, -6.02], [4.013, 0.0, -6.02], [4.013, 5.676, -6.02], [0.0, 9.932, -4.013], [0.0, 4.257, -4.013], [4.013, 9.932, -4.013], [4.013, 4.257, -4.013], [2.007, 2.838, -4.013], [2.007, 8.514, -4.013], [6.02, 2.838, -4.013], [6.02, 8.514, -4.013], [2.007, 1.419, -2.007], [2.007, 7.095, -2.007], [6.02, 1.419, -2.007], [6.02, 7.095, -2.007], [4.013, 5.676, -2.007], [4.013, 0.0, -2.007], [0.0, 5.676, -2.007], [0.0, 0.0, -2.007], [4.013, 4.257, 0.0], [4.013, 9.932, 0.0], [0.0, 4.257, 0.0], [0.0, 9.932, 0.0], [6.02, 8.514, 0.0], [6.02, 2.838, 0.0], [2.007, 8.514, 0.0], [2.007, 2.838, 0.0], [6.02, 7.095, 2.007], [6.02, 1.419, 2.007], [2.007, 7.095, 2.007], [2.007, 1.419, 2.007], [0.0, 0.0, 2.007], [0.0, 5.676, 2.007], [4.013, 0.0, 2.007], [4.013, 5.676, 2.007], [0.0, 9.932, 4.013], [0.0, 4.257, 4.013], [4.013, 9.932, 4.013], [4.013, 4.257, 4.013], [2.007, 2.838, 4.013], [2.007, 8.514, 4.013], [6.02, 2.838, 4.013], [6.02, 8.514, 4.013], [2.007, 1.419, 6.02], [2.007, 7.095, 6.02], [6.02, 1.419, 6.02], [6.02, 7.095, 6.02], [4.013, 5.676, 6.02], [4.013, 0.0, 6.02], [0.0, 5.676, 6.02], [0.0, 0.0, 6.02], [0.013, 4.23, 7.997], [6.011, 8.554, 7.989], [4.002, 4.222, 8.029], [3.992, 9.951, 8.033], [0.028, 9.952, 8.04], [6.034, 2.823, 8.054], [1.988, 8.5, 8.057], [2.016, 2.788, 8.084], [5.912, 7.083, 9.926], [7.889, 5.663, 9.958], [3.868, 5.708, 9.98], [4.091, 11.326, 10.071], [6.143, 1.351, 10.048], [0.141, 11.332, 10.089], [1.877, 7.1, 10.105], [2.129, 1.451, 10.186], [6.085, 8.503, 11.882], [7.855, 4.129, 11.866], [4.054, 9.86, 12.039], [0.088, 9.866, 12.08], [2.038, 3.085, 12.134], [3.701, 4.777, 12.148], [2.081, 8.448, 12.213], [6.257, 2.399, 12.179], [5.842, 6.977, 13.695], [3.961, 0.11, 13.757], [7.837, 5.628, 13.763], [7.705, 10.748, 14.272], [1.715, 0.518, 14.392], [2.16, 7.762, 14.505], [1.947, 2.866, 14.528], [0.405, 8.959, 15.742], [3.924, 7.149, 16.021], [3.79, 3.158, 16.041], [7.744, 1.226, 16.107], [3.912, 10.758, 16.039], [7.541, 5.078, 16.09], [5.331, 1.366, 16.52], [5.158, 5.089, 16.431], [5.401, 8.944, 16.534], [0.188, 7.068, 17.271], [0.261, 10.704, 17.534], [0.14, 3.208, 17.387], [2.469, 6.992, 17.949], [2.562, 10.812, 18.029], [2.435, 3.191, 18.007], [5.344, 5.113, 18.823], [5.393, 8.923, 18.883], [5.394, 1.345, 18.905], [6.908, 7.027, 19.544], [6.95, 10.806, 19.712], [6.902, 3.223, 19.62], [2.919, 5.096, 19.585], [2.946, 8.882, 19.642], [2.903, 1.35, 19.726], [0.44, 5.12, 20.282], [0.484, 8.842, 20.398], [0.455, 1.416, 20.544], [3.406, 6.961, 21.242], [3.325, 10.713, 21.42], [3.375, 3.252, 21.334], [5.7, 7.048, 21.798], [5.637, 10.878, 21.844], [5.657, 3.266, 21.935]]}, "structure_relaxed_in_r2scan": {"lattice_angstrom": [[8.027, 0.0, 0.0], [0.0, 11.351, 0.0], [-1.962, -5.686, 38.994]], "species": ["Se", "Se", "Se", "Cu", "Cu", "Cu", "Cu", "Cu", "Cu", "Se", "Se", "Se", "Se", "Se", "Se", "Ge", "Ge", "Ge", "Ge", "Ge", "Se", "Ge", "Ge", "Ge", "Ge", "Ge", "Ge", "Ge", "Ge", "Ge", "Ge", "Ge", "Ge", "Ge", "Ge", "Ge", "Ge", "Ge", "Ge", "Ge", "Ge", "Ge", "Ge", "Ge", "Ge", "Ge", "Ge", "Ge", "Ge", "Ge", "Ge", "Ge", "Ge", "Ge", "Ge", "Ge", "Ge", "Ge", "Ge", "Ge", "Ge", "Ge", "Ge", "Ge", "Ge", "Ge", "Ge", "Ge", "Ge", "Ge", "Ge", "Ge", "Ge", "Ge", "Ge", "Ge", "Ge", "Ge", "Ge", "Ge", "Ge", "Ge", "Ge", "Ge", "Ge", "Ge", "Ge", "Ge", "Ge", "Ge", "Ge", "Ge", "Ge", "Ge", "Ge", "Ge", "Ge", "Ge", "Ge", "Ge", "Ge", "Ge", "Ge", "Ge", "Ge", "Ge", "Ge", "Ge", "Ge", "Ge", "Ge", "Ge", "Ge", "Ge", "Ge", "Ge", "Se", "Ge", "Se", "Se", "Se", "Se", "Se", "Cu", "Se", "Se", "Cu", "Cu", "Cu", "Cu", "Cu", "Cu", "Se", "Se", "Se", "Se", "Se", "Se", "Se", "Se", "Se", "Se", "Se", "Se", "Cu", "Cu", "Cu", "Cu", "Cu", "Cu", "Se", "Se", "Se", "Se", "Se", "Se", "Se", "Se", "Se"], "cartesian_positions_angstrom": [[2.526, 10.802, -16.378], [2.352, 7.318, -16.163], [2.439, 3.073, -16.238], [0.169, 10.867, -15.784], [8.041, 3.337, -15.638], [4.048, 1.302, -15.641], [7.884, 7.004, -15.468], [4.399, 4.33, -15.509], [4.125, 8.982, -15.539], [5.896, 2.694, -14.592], [5.736, 7.389, -14.206], [4.585, 10.857, -14.09], [0.725, 5.11, -14.041], [3.602, 5.706, -13.745], [0.134, 0.296, -13.597], [1.93, 8.234, -12.454], [6.033, 2.889, -12.174], [5.981, 8.568, -12.074], [3.835, 9.794, -12.07], [0.086, 9.877, -12.081], [2.078, 2.729, -11.988], [0.069, 4.264, -11.919], [4.038, 4.329, -11.81], [6.015, 1.374, -10.157], [2.002, 7.251, -10.139], [4.014, 11.294, -10.113], [6.046, 7.075, -10.094], [8.004, 11.282, -10.068], [0.082, 5.736, -9.958], [2.004, 1.339, -9.931], [3.958, 5.787, -9.889], [6.016, 2.808, -8.095], [6.031, 8.5, -8.057], [2.004, 8.531, -8.036], [4.023, 9.937, -8.042], [2.006, 2.853, -8.004], [8.014, 4.246, -8.019], [8.022, 9.943, -8.012], [4.024, 4.251, -8.0], [6.02, 7.095, -6.02], [6.02, 1.419, -6.02], [2.007, 7.095, -6.02], [2.007, 1.419, -6.02], [0.0, 0.0, -6.02], [0.0, 5.676, -6.02], [4.013, 0.0, -6.02], [4.013, 5.676, -6.02], [0.0, 9.932, -4.013], [0.0, 4.257, -4.013], [4.013, 9.932, -4.013], [4.013, 4.257, -4.013], [2.007, 2.838, -4.013], [2.007, 8.514, -4.013], [6.02, 2.838, -4.013], [6.02, 8.514, -4.013], [2.007, 1.419, -2.007], [2.007, 7.095, -2.007], [6.02, 1.419, -2.007], [6.02, 7.095, -2.007], [4.013, 5.676, -2.007], [4.013, 0.0, -2.007], [0.0, 5.676, -2.007], [0.0, 0.0, -2.007], [4.013, 4.257, 0.0], [4.013, 9.932, 0.0], [0.0, 4.257, 0.0], [0.0, 9.932, 0.0], [6.02, 8.514, 0.0], [6.02, 2.838, 0.0], [2.007, 8.514, 0.0], [2.007, 2.838, 0.0], [6.02, 7.095, 2.007], [6.02, 1.419, 2.007], [2.007, 7.095, 2.007], [2.007, 1.419, 2.007], [0.0, 0.0, 2.007], [0.0, 5.676, 2.007], [4.013, 0.0, 2.007], [4.013, 5.676, 2.007], [0.0, 9.932, 4.013], [0.0, 4.257, 4.013], [4.013, 9.932, 4.013], [4.013, 4.257, 4.013], [2.007, 2.838, 4.013], [2.007, 8.514, 4.013], [6.02, 2.838, 4.013], [6.02, 8.514, 4.013], [2.007, 1.419, 6.02], [2.007, 7.095, 6.02], [6.02, 1.419, 6.02], [6.02, 7.095, 6.02], [4.013, 5.676, 6.02], [4.013, 0.0, 6.02], [0.0, 5.676, 6.02], [0.0, 0.0, 6.02], [0.014, 4.232, 7.996], [6.016, 8.556, 7.983], [4.005, 4.228, 8.019], [3.995, 9.945, 8.024], [0.026, 9.951, 8.034], [6.031, 2.828, 8.051], [1.983, 8.509, 8.051], [2.017, 2.799, 8.072], [5.92, 7.097, 9.924], [7.897, 5.669, 9.958], [3.888, 5.724, 9.952], [4.089, 11.33, 10.056], [6.134, 1.355, 10.039], [0.126, 11.345, 10.075], [1.893, 7.092, 10.085], [2.124, 1.453, 10.17], [6.07, 8.5, 11.896], [7.864, 4.124, 11.859], [4.039, 9.872, 12.027], [0.069, 9.859, 12.051], [2.065, 3.135, 12.071], [3.763, 4.782, 12.122], [2.077, 8.456, 12.18], [6.31, 2.363, 12.203], [5.862, 6.986, 13.74], [3.91, 0.118, 13.77], [7.854, 5.628, 13.761], [7.732, 10.726, 14.278], [1.666, 0.611, 14.393], [2.19, 7.764, 14.484], [2.003, 2.934, 14.467], [0.479, 8.946, 15.709], [3.948, 7.111, 16.0], [3.805, 3.165, 16.017], [7.746, 1.213, 16.062], [3.929, 10.757, 16.036], [7.575, 5.088, 16.09], [5.331, 1.373, 16.53], [5.189, 5.074, 16.49], [5.387, 8.945, 16.552], [0.205, 7.076, 17.266], [0.25, 10.68, 17.499], [0.156, 3.177, 17.356], [2.462, 6.978, 17.963], [2.544, 10.799, 18.018], [2.432, 3.175, 18.013], [5.357, 5.11, 18.869], [5.376, 8.926, 18.888], [5.415, 1.365, 18.899], [6.905, 7.028, 19.544], [6.938, 10.806, 19.694], [6.903, 3.224, 19.593], [2.893, 5.071, 19.599], [2.91, 8.857, 19.646], [2.901, 1.335, 19.715], [0.41, 5.096, 20.287], [0.457, 8.839, 20.394], [0.43, 1.421, 20.506], [3.399, 6.952, 21.239], [3.308, 10.726, 21.359], [3.382, 3.242, 21.336], [5.68, 7.058, 21.811], [5.612, 10.876, 21.826], [5.633, 3.223, 22.028]]}}, {"contact_face": "(011)", "contact_strains_percent": [-2.2, -4.1], "area_angstrom2": 68.3, "formula": "Cu16Ge89Se35", "electron_barrier_eV": 0.49, "hole_barrier_eV": 0.17, "interface_energy_J_per_m2": 0.32, "rough_electron_barriers_at_the_semiconductors_upper_and_lower_faces_from_the_field_in_its_middle_eV": [0.77, 0.2], "k_mesh": [4, 4, 1], "largest_force_eV_per_angstrom": 0.049, "relaxation_settled": true, "thickest_mixed_layer_angstrom": 2.6, "contact_atoms": 51, "contact_atoms_over_3.6_angstrom_from_the_semiconductors": 32, "structure_from_the_learned_potential": {"lattice_angstrom": [[4.013, 5.676, 0.0], [-8.027, 5.676, 0.0], [-0.197, -4.221, 45.325]], "species": ["Cu", "Cu", "Cu", "Cu", "Se", "Ge", "Se", "Se", "Se", "Se", "Ge", "Ge", "Ge", "Ge", "Se", "Ge", "Ge", "Ge", "Ge", "Ge", "Ge", "Ge", "Ge", "Ge", "Ge", "Ge", "Ge", "Ge", "Ge", "Ge", "Ge", "Ge", "Ge", "Ge", "Ge", "Ge", "Ge", "Ge", "Ge", "Ge", "Ge", "Ge", "Ge", "Ge", "Ge", "Ge", "Ge", "Ge", "Ge", "Ge", "Ge", "Ge", "Ge", "Ge", "Ge", "Ge", "Ge", "Ge", "Ge", "Ge", "Ge", "Ge", "Ge", "Ge", "Ge", "Ge", "Ge", "Ge", "Ge", "Ge", "Ge", "Ge", "Ge", "Ge", "Ge", "Ge", "Ge", "Ge", "Ge", "Ge", "Ge", "Ge", "Ge", "Ge", "Ge", "Ge", "Ge", "Ge", "Ge", "Ge", "Ge", "Ge", "Ge", "Ge", "Se", "Ge", "Ge", "Ge", "Ge", "Se", "Ge", "Se", "Se", "Se", "Cu", "Cu", "Cu", "Cu", "Se", "Se", "Se", "Se", "Se", "Se", "Se", "Se", "Cu", "Cu", "Cu", "Cu", "Se", "Se", "Se", "Se", "Se", "Se", "Se", "Se", "Cu", "Cu", "Cu", "Cu", "Se", "Se", "Se", "Se", "Se", "Se", "Se", "Se"], "cartesian_positions_angstrom": [[-1.771, 8.319, -18.287], [-1.654, 3.791, -17.967], [2.293, 5.346, -17.982], [-5.802, 6.558, -17.964], [-5.831, 4.373, -16.708], [-4.193, 10.105, -16.363], [-0.331, 2.741, -16.167], [0.732, 6.344, -16.127], [-4.65, 7.697, -16.176], [-2.893, 4.584, -15.461], [-0.559, 4.771, -14.77], [-1.686, 1.538, -14.469], [-3.911, 11.227, -14.169], [-5.856, 6.992, -14.166], [-1.918, 7.345, -13.779], [-3.788, 5.816, -13.657], [-0.033, 4.198, -12.301], [-2.013, 2.727, -12.201], [-5.987, 8.52, -12.204], [-4.017, 9.995, -12.054], [-3.903, 4.231, -11.849], [-1.992, 8.65, -11.83], [-0.013, 5.63, -10.193], [2.003, 7.061, -10.122], [-6.014, 7.126, -10.11], [4.018, 5.692, -10.034], [-1.981, 7.094, -9.957], [-3.991, 5.701, -9.933], [-0.005, 4.267, -8.096], [-2.005, 2.811, -8.074], [2.0, 2.835, -8.06], [-4.013, 9.933, -8.03], [-1.993, 8.526, -7.987], [-3.999, 4.248, -7.98], [-2.007, 7.095, -6.02], [-6.02, 7.095, -6.02], [2.007, 7.095, -6.02], [-4.013, 5.676, -6.02], [-8.027, 5.676, -6.02], [0.0, 5.676, -6.02], [-4.013, 4.257, -4.013], [-4.013, 9.932, -4.013], [0.0, 4.257, -4.013], [-2.007, 8.514, -4.013], [-6.02, 8.514, -4.013], [-2.007, 2.838, -4.013], [-2.007, 7.095, -2.007], [-6.02, 7.095, -2.007], [2.007, 7.095, -2.007], [-4.013, 5.676, -2.007], [-8.027, 5.676, -2.007], [0.0, 5.676, -2.007], [-4.013, 4.257, 0.0], [-4.013, 9.932, 0.0], [0.0, 4.257, 0.0], [-2.007, 8.514, 0.0], [-6.02, 8.514, 0.0], [-2.007, 2.838, 0.0], [-2.007, 7.095, 2.007], [-6.02, 7.095, 2.007], [2.007, 7.095, 2.007], [-4.013, 5.676, 2.007], [-8.027, 5.676, 2.007], [0.0, 5.676, 2.007], [-4.013, 4.257, 4.013], [-4.013, 9.932, 4.013], [0.0, 4.257, 4.013], [-2.007, 8.514, 4.013], [-6.02, 8.514, 4.013], [-2.007, 2.838, 4.013], [-2.007, 7.095, 6.02], [-6.02, 7.095, 6.02], [2.007, 7.095, 6.02], [-4.013, 5.676, 6.02], [-8.027, 5.676, 6.02], [0.0, 5.676, 6.02], [-1.999, 8.517, 8.009], [-2.034, 2.84, 8.017], [-0.006, 4.242, 8.04], [-4.004, 9.95, 8.044], [-4.019, 4.284, 8.051], [-6.005, 8.502, 8.069], [-2.043, 7.098, 9.997], [1.954, 7.077, 10.002], [-0.007, 0.064, 10.038], [-0.046, 5.644, 10.066], [-5.952, 7.073, 10.101], [-3.985, 5.576, 10.159], [-1.89, 8.696, 11.882], [-2.146, 2.766, 12.022], [-0.068, 4.103, 12.025], [-3.96, 10.032, 12.05], [-5.934, 8.539, 12.111], [-3.952, 4.458, 12.42], [-2.541, 7.128, 13.527], [1.92, 6.902, 13.982], [-7.933, 5.72, 14.14], [0.079, 5.245, 14.19], [-6.125, 7.396, 14.359], [-3.195, 2.779, 15.512], [-1.196, 6.949, 15.553], [0.608, 3.377, 15.651], [-3.578, 9.918, 15.976], [-4.686, 6.308, 15.986], [2.299, 4.073, 17.141], [-2.759, 7.16, 17.387], [-6.56, 5.895, 17.47], [-2.774, 2.956, 17.814], [3.31, 5.565, 18.682], [-6.273, 7.986, 18.712], [-2.297, 5.087, 18.714], [-0.937, 8.257, 18.74], [-0.052, 5.072, 19.412], [-4.063, 7.853, 19.466], [-1.636, 1.857, 19.574], [-5.608, 4.69, 19.488], [-3.727, 5.683, 20.75], [0.276, 2.968, 20.73], [0.216, 7.09, 20.8], [-3.743, 10.006, 20.725], [-3.403, 3.532, 22.051], [-7.426, 6.441, 22.007], [-1.893, 6.716, 22.065], [2.148, 3.934, 22.029], [-1.195, 3.47, 22.859], [-5.238, 6.3, 22.779], [1.324, 5.961, 22.872], [-2.696, 8.787, 22.788], [-4.91, 4.105, 24.102], [-0.867, 1.349, 24.167], [-0.8, 5.556, 24.172], [-4.872, 8.424, 24.026], [-0.455, 7.621, 25.462], [-4.498, 10.519, 25.345], [-3.079, 5.219, 25.216], [1.043, 2.288, 25.423], [-2.268, 1.88, 26.354], [-6.356, 4.673, 26.219], [0.269, 4.354, 26.235], [-3.862, 7.309, 26.01]]}, "structure_relaxed_in_r2scan": {"lattice_angstrom": [[4.013, 5.676, 0.0], [-8.027, 5.676, 0.0], [-0.205, -4.223, 45.288]], "species": ["Cu", "Cu", "Cu", "Cu", "Se", "Ge", "Se", "Se", "Se", "Se", "Ge", "Ge", "Ge", "Ge", "Se", "Ge", "Ge", "Ge", "Ge", "Ge", "Ge", "Ge", "Ge", "Ge", "Ge", "Ge", "Ge", "Ge", "Ge", "Ge", "Ge", "Ge", "Ge", "Ge", "Ge", "Ge", "Ge", "Ge", "Ge", "Ge", "Ge", "Ge", "Ge", "Ge", "Ge", "Ge", "Ge", "Ge", "Ge", "Ge", "Ge", "Ge", "Ge", "Ge", "Ge", "Ge", "Ge", "Ge", "Ge", "Ge", "Ge", "Ge", "Ge", "Ge", "Ge", "Ge", "Ge", "Ge", "Ge", "Ge", "Ge", "Ge", "Ge", "Ge", "Ge", "Ge", "Ge", "Ge", "Ge", "Ge", "Ge", "Ge", "Ge", "Ge", "Ge", "Ge", "Ge", "Ge", "Ge", "Ge", "Ge", "Ge", "Ge", "Ge", "Se", "Ge", "Ge", "Ge", "Ge", "Se", "Ge", "Se", "Se", "Se", "Cu", "Cu", "Cu", "Cu", "Se", "Se", "Se", "Se", "Se", "Se", "Se", "Se", "Cu", "Cu", "Cu", "Cu", "Se", "Se", "Se", "Se", "Se", "Se", "Se", "Se", "Cu", "Cu", "Cu", "Cu", "Se", "Se", "Se", "Se", "Se", "Se", "Se", "Se"], "cartesian_positions_angstrom": [[-1.781, 8.312, -18.244], [-1.618, 3.777, -17.947], [2.3, 5.346, -17.963], [-5.75, 6.539, -17.944], [-5.825, 4.357, -16.663], [-4.19, 10.146, -16.338], [-0.325, 2.762, -16.125], [0.764, 6.333, -16.07], [-4.7, 7.735, -16.116], [-2.882, 4.587, -15.476], [-0.569, 4.802, -14.72], [-1.661, 1.54, -14.437], [-3.893, 11.232, -14.141], [-5.86, 7.015, -14.116], [-1.945, 7.309, -13.779], [-3.822, 5.794, -13.665], [-0.035, 4.197, -12.268], [-2.02, 2.725, -12.18], [-5.988, 8.53, -12.162], [-4.008, 9.989, -12.03], [-3.921, 4.218, -11.853], [-2.005, 8.622, -11.828], [-0.021, 5.635, -10.172], [1.997, 7.05, -10.109], [-6.015, 7.124, -10.098], [4.018, 5.691, -10.03], [-1.986, 7.094, -9.95], [-3.998, 5.698, -9.936], [-0.006, 4.256, -8.091], [-2.019, 2.815, -8.076], [2.005, 2.834, -8.055], [-4.008, 9.938, -8.029], [-1.996, 8.524, -7.982], [-4.007, 4.256, -7.981], [-2.007, 7.095, -6.02], [-6.02, 7.095, -6.02], [2.007, 7.095, -6.02], [-4.013, 5.676, -6.02], [-8.027, 5.676, -6.02], [0.0, 5.676, -6.02], [-4.013, 4.257, -4.013], [-4.013, 9.932, -4.013], [0.0, 4.257, -4.013], [-2.007, 8.514, -4.013], [-6.02, 8.514, -4.013], [-2.007, 2.838, -4.013], [-2.007, 7.095, -2.007], [-6.02, 7.095, -2.007], [2.007, 7.095, -2.007], [-4.013, 5.676, -2.007], [-8.027, 5.676, -2.007], [0.0, 5.676, -2.007], [-4.013, 4.257, 0.0], [-4.013, 9.932, 0.0], [0.0, 4.257, 0.0], [-2.007, 8.514, 0.0], [-6.02, 8.514, 0.0], [-2.007, 2.838, 0.0], [-2.007, 7.095, 2.007], [-6.02, 7.095, 2.007], [2.007, 7.095, 2.007], [-4.013, 5.676, 2.007], [-8.027, 5.676, 2.007], [0.0, 5.676, 2.007], [-4.013, 4.257, 4.013], [-4.013, 9.932, 4.013], [0.0, 4.257, 4.013], [-2.007, 8.514, 4.013], [-6.02, 8.514, 4.013], [-2.007, 2.838, 4.013], [-2.007, 7.095, 6.02], [-6.02, 7.095, 6.02], [2.007, 7.095, 6.02], [-4.013, 5.676, 6.02], [-8.027, 5.676, 6.02], [0.0, 5.676, 6.02], [-1.997, 8.519, 8.008], [-2.031, 2.845, 8.009], [-0.004, 4.242, 8.035], [-4.0, 9.948, 8.04], [-4.018, 4.28, 8.043], [-6.004, 8.509, 8.061], [-2.034, 7.103, 10.009], [1.967, 7.082, 9.987], [-0.008, 0.064, 10.025], [-0.032, 5.653, 10.05], [-5.955, 7.07, 10.078], [-3.986, 5.588, 10.139], [-1.892, 8.693, 11.904], [-2.115, 2.774, 11.996], [-0.049, 4.108, 12.006], [-3.962, 10.031, 12.029], [-5.92, 8.537, 12.088], [-3.929, 4.456, 12.37], [-2.61, 7.125, 13.555], [1.942, 6.927, 13.96], [-7.935, 5.723, 14.123], [0.131, 5.256, 14.154], [-6.14, 7.408, 14.34], [-3.209, 2.767, 15.504], [-1.195, 6.901, 15.519], [0.58, 3.394, 15.636], [-3.616, 9.922, 15.989], [-4.708, 6.311, 15.984], [2.263, 4.038, 17.152], [-2.758, 7.157, 17.385], [-6.568, 5.868, 17.465], [-2.761, 2.92, 17.785], [3.306, 5.517, 18.718], [-6.295, 7.943, 18.741], [-2.312, 5.067, 18.721], [-0.934, 8.213, 18.775], [-0.075, 5.059, 19.391], [-4.075, 7.809, 19.448], [-1.66, 1.815, 19.574], [-5.616, 4.656, 19.47], [-3.738, 5.678, 20.744], [0.248, 2.966, 20.712], [0.192, 7.076, 20.814], [-3.746, 9.992, 20.717], [-3.425, 3.541, 22.07], [-7.438, 6.469, 22.034], [-1.914, 6.727, 22.092], [2.132, 3.942, 22.039], [-1.208, 3.516, 22.819], [-5.251, 6.329, 22.747], [1.324, 5.966, 22.836], [-2.704, 8.799, 22.76], [-4.898, 4.123, 24.094], [-0.851, 1.382, 24.143], [-0.771, 5.568, 24.162], [-4.87, 8.448, 24.018], [-0.414, 7.626, 25.463], [-4.477, 10.556, 25.322], [-3.043, 5.257, 25.195], [1.065, 2.311, 25.425], [-2.218, 1.889, 26.277], [-6.328, 4.652, 26.152], [0.274, 4.365, 26.213], [-3.824, 7.32, 25.97]]}}], "notes_on_the_results": {"notes": ["at electron barriers under 0.28 eV the Fermi level is inside r²SCAN's own conduction band, whose electrons may hold the barrier up", "at hole barriers under 0.02 eV the Fermi level is inside r²SCAN's own valence band, whose holes may hold the barrier up", "in 1 of its 2 cells the two crystals have mixed, so the interface isn't abrupt: the barrier there is that of the mixed layer found, and not of the contact's own crystal and face, and the interface energy includes the heat of that reaction, as far as this thin cell and short search let it go"]}, "run_times": ["structure search with the learned potential PET-MAD, 2 runs (140 to 159 atoms): 536 to 664 s each on 16 vCPUs (AMD EPYC).", "r²SCAN relaxation in our DFT code, 2 runs (140 to 159 atoms): 321 to 376 s each on 16 vCPUs (AMD EPYC, Intel Xeon).", "r²SCAN single point in our DFT code (159 atoms): 413 s on 60 vCPUs (Intel Xeon).", "r²SCAN single point in our DFT code (140 atoms): 411 s on 60 vCPUs (Intel Xeon)."]}